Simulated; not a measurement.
{"formula": "SrFe3Si2", "space_group": "P6_3/mmc", "property": "magnetocrystalline anisotropy and orbital moments", "method": {"name": "r²SCAN with spin–orbit coupling, in the projected form, by second variation, summed by tetrahedra", "program": "dft", "known_error": "On 20 ferromagnetic metals in our tests, given their measured structures and orders, it had the measured easy direction for 16 and the anisotropy constant within a factor of two for 10, but another order can reverse its sign. r²SCAN has no unique form for spins that can tilt. On 60 random magnets with small cells, in the DFT code but with smearing, older PAW data and coarser k-meshes, the spin–orbit part in its multicollinear form, which we trust less, differed from the projected form's by a median of 21%, and had the other sign for 6. In the projected form, second variation came within 10% of self-consistent runs for 56 of the 58 of those that had both."}, "notes": ["These values belong to the calculated collinear order, which may well not be the real one, and another order would have others.", "The anisotropy field is 2K/M, the magnetic hardness is √(K/μ₀M²), and the bound on the energy product is for a coercivity as large as that field.", "The anisotropy is for 0 K, and includes the dipolar energy. We haven't tested the orbital moments against measurements.", "An element's sites are numbered as they come in the structure.", "The remaining notes are on the crystal's structure and ground state.", "r²SCAN puts the magnetic metals Cr, Fe and Co too low in energy beside many of their compounds, so one that has been made can seem unstable, most of all where that element is among its competing phases.", "r²SCAN can give a metal moments that are too large, or that the real one lacks, and can choose the wrong order."], "caution": "The crystal's structure or ground state is in some doubt; see the notes after the results.", "values": {"anisotropy_constant_MJ_per_m3": 0.2, "anisotropy_energy_meV_per_magnetic_atom": 0.043, "easy_axis": "c", "direction_is_clear_of_the_k_point_error": true, "anisotropy_field_T": 0.73, "magnetic_hardness_parameter": 0.72, "bound_on_the_energy_product_kJ_per_m3": 100, "spin_magnetisation_T": 0.71, "orbital_moments_μB": {"spins along c": {"Sr": -0.001, "Fe1": 0.046, "Fe2": 0.044, "Si": -0.002}, "spins along a": {"Sr": -0.004, "Fe1": 0.045, "Fe2": 0.042, "Si": 0.0}}}, "structure": {"cell": {"a": 3.996, "c": 14.609}, "sites": [["Sr", "2b", 0, 0, 0.25], ["Fe", "2a", 0, 0, 0], ["Fe", "4f", "1/3", "2/3", 0.0653], ["Si", "4f", "1/3", "2/3", 0.5943]], "relaxed_in": "r²SCAN", "starting_structure": "a calculated one from the Alexandria database"}, "ground_state": {"method": "r²SCAN", "program": "dft", "energy_above_hull_meV_per_atom": 22, "magnetic_order": "ferromagnetic", "kind_of_order_is_decided_in_this_method": false}, "notes_on_the_results": {"notes": ["Spin–orbit coupling is added to the collinear state by second variation. In r²SCAN the spin moments within atomic spheres are Sr −0.05, Fe1 2.78, Fe2 1.87, Si −0.06 μB.", "The easy axis is c. Spins at right angles to it, along a, cost 0.043 meV per magnetic atom more, so K = 0.205 MJ/m³, to within about 0.041 from the k-points and how they are summed.", "In meV per magnetic atom, the energy along a less that along c is made of +0.084 from spin–orbit coupling in second variation with smearing, +0.009 from removing the smearing and −0.050 from the dipolar fields between the atoms (without a sample's shape). Half the change in each element's spin–orbit energy is Sr −0.004, Fe +0.086, Si +0.001. That splits what two elements cause together equally between them, and would add up to the first part if second order were exact.", "Orbital moments are means over a site's atoms, projected on orthogonalised (Löwdin) atomic orbitals, in second variation, and positive where parallel to the atom's spin.", "The dipolar part is summed over the spin density of the run without spin–orbit coupling. It leaves out each atom's field on itself, taking an atom to be all the points that lie nearest to it.", "In its projected form, r²SCAN sees the spin density only along the direction that is being tested, so a tilt of the spins away from that direction has no exchange field.", "The finest k-mesh has 2,400 points. The directions' energies are summed on it by tetrahedra, which have no smearing but converge more slowly with the k-mesh. The density, the spin and orbital moments and the elements' shares have a Gaussian smearing of 0.1 eV. The PAW data and the cutoff, of 561 eV, are the defaults of the DFT code.", "The remaining notes are on the crystal's structure and ground state.", "The magnetic order is undecided, since the lowest states are too close to rank with confidence."]}, "run_times": {"this_property": ["r²SCAN single point (12 atoms, 300 k-points, spin-polarised): 17 s on 4 vCPUs (Intel Xeon).", "NumPy and SciPy, dipolar sum over the spin density: 5 s on 4 vCPUs (Intel Xeon).", "r²SCAN single point with force-theorem magnetic anisotropy, continued from the converged state (12 atoms, 300 k-points, 2,400-point k-mesh for the non-self-consistent bands, spin-polarised): 2.3 min on 4 vCPUs (Intel Xeon).", "Together these used 11 vCPU-minutes."]}}